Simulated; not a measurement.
{"formula": "C7H3BrFNO3", "space_group": "P2_1", "property": "relaxed structure and formation energy", "method": {"name": "r²SCAN+rVV10", "program": "dft", "known_error": "On molecular and organic crystals with hydrogen in our tests, none with a Hubbard U, it put 14 formation energies 0.1 eV per atom below their measured enthalpies, and made volumes 5% too small, on average. Its competing phases and elements may have used any of our builds. Put on one zero, their energies agreed within 0.13 meV per atom in nine of ten, but about one magnetic run in fifty ended in another state."}, "notes": ["The hull is built from a list of measured and predicted phases of these elements, in the same method. Most of those were relaxed by a learned potential and then loosely by DFT, which in a few left the potential's cell as it was.", "The cohesive energy is relative to free atoms, and not to free molecules.", "An organic compound can lie far above the hull and still keep, since its bonds change only over high barriers.", "The groups are judged by their atoms' distances, and leave out bonds to metals.", "A label such as C1 counts that element's sites, in the structure's order.", "The formation energy is relative to graphite, H₂ molecules, O₂ molecules, N₂ molecules, solid Br₂ and F₂ molecules.", "Our list of phases has no other structure of this formula, so none was compared.", "In a crystal of molecules, the gap in r²SCAN+rVV10 was typically 35 to 45% narrower than by G₀W₀ in our tests."], "structure": {"cell": {"a": 4.853, "b": 6.11, "c": 12.881, "beta": 96.82}, "sites": [["C", "2a", 0.0773, 0, 0.3003], ["C", "2a", 0.0902, 0.71, 0.176], ["C", "2a", 0.0984, 0.0885, 0.7757], ["C", "2a", 0.1113, 0.3815, 0.6497], ["C", "2a", 0.1807, 0.9175, 0.2117], ["C", "2a", 0.1976, 0.177, 0.6887], ["C", "2a", 0.3577, 0.0674, 0.1572], ["H", "2a", 0.1437, 0.1612, 0.328], ["H", "2a", 0.1726, 0.9308, 0.8054], ["H", "2a", 0.3646, 0.0432, 0.0734], ["O", "2a", 0.0655, 0.4618, 0.0404], ["O", "2a", 0.4227, 0.677, 0.0639], ["O", "2a", 0.4813, 0.2174, 0.2041], ["N", "2a", 0.1999, 0.6092, 0.0867], ["Br", "2a", 0.2624, 0.4946, 0.5336], ["F", "2a", 0.3812, 0.0635, 0.6415]], "relaxed_in": "r²SCAN+rVV10", "before_relaxation": {"source": "a measured one from the Crystallography Open Database", "space_group": "P2_1", "cell": {"a": 4.919, "b": 6.215, "c": 13.115, "beta": 95.21}, "sites": [["C", "2a", 0.0781, 0, 0.301], ["C", "2a", 0.0888, 0.719, 0.1766], ["C", "2a", 0.0987, 0.0993, 0.7748], ["C", "2a", 0.1119, 0.3829, 0.6488], ["C", "2a", 0.18, 0.923, 0.2125], ["C", "2a", 0.1947, 0.1852, 0.6883], ["C", "2a", 0.3608, 0.0701, 0.1589], ["H", "2a", 0.1392, 0.1352, 0.328], ["H", "2a", 0.159, 0.9627, 0.8003], ["H", "2a", 0.3922, 0.0438, 0.0896], ["O", "2a", 0.0515, 0.485, 0.0392], ["O", "2a", 0.4182, 0.6792, 0.0638], ["O", "2a", 0.4664, 0.2217, 0.2034], ["N", "2a", 0.1909, 0.6226, 0.0869], ["Br", "2a", 0.261, 0.4928, 0.5334], ["F", "2a", 0.3812, 0.0726, 0.6403]]}}, "values": {"formation_energy_eV_per_atom": -0.219, "energy_above_hull_meV_per_atom": 501, "cohesive_energy_eV_per_atom": 5.01, "band_gap_eV": 2.37, "gap_is_direct": false, "least_direct_gap_eV": 2.51, "density_g_per_cm3": 2.17, "volume_Å3_per_atom": 11.85, "magnetic_order": "none", "covalent_groups_of_non_metals_per_formula_unit": {"C7H3BrFNO3": 1}, "dimensions_of_bonding": 0, "is_polar": true, "nearest_neighbours_Å": {"C–H": 1.08, "C–O": 1.22, "O–N": 1.22, "C–F": 1.33, "C–C": 1.38, "C–Br": 1.87}, "neighbours": {"C1 and C3": "1 H at 1.08 Å and 2 C at 1.38 to 1.39 Å (C–C–C 118 to 121°)", "C2": "2 C at 1.38 and 1.40 Å and 1 N at 1.46 Å", "C4": "2 C at 1.38 and 1.39 Å (119° apart) and 1 Br at 1.87 Å", "C5": "3 C (1 at 1.39, 1 at 1.40 and 1 at 1.49 Å)", "C6": "1 F at 1.33 Å and 2 C at 1.38 and 1.39 Å", "C7": "1 H at 1.09 Å, 1 O at 1.22 Å and 1 C at 1.49 Å (O–C–C 121°)", "H1, H2 and H3": "1 C at 1.08 to 1.09 Å", "O1 and O2": "1 N at 1.22 to 1.23 Å", "O3": "1 C at 1.22 Å", "N": "2 O at 1.22 and 1.23 Å (124° apart) and 1 C at 1.46 Å", "Br": "1 C at 1.87 Å", "F": "1 C at 1.33 Å"}, "lowest_mixture_of_other_formulas": [{"formula": "C", "share_of_atoms": 0.343}, {"formula": "CO2", "space_group": "Pa-3", "share_of_atoms": 0.281, "formation_energy_eV_per_atom": -1.384, "structure_is_from": "the Materials Project"}, {"formula": "NH4(HF)3F", "space_group": "R3c", "share_of_atoms": 0.179, "formation_energy_eV_per_atom": -1.365, "structure_is_from": "the Materials Project"}, {"formula": "NH4Br3", "space_group": "Pnma", "share_of_atoms": 0.167, "formation_energy_eV_per_atom": -0.467, "structure_is_by_analogy": true}, {"formula": "N2", "space_group": "P4_2/mnm", "share_of_atoms": 0.027, "formation_energy_eV_per_atom": -0.047, "structure_is_from": "the Materials Project"}, {"formula": "CF4", "space_group": "C2/c", "share_of_atoms": 0.004, "formation_energy_eV_per_atom": -2.036, "structure_is_from": "the Materials Project"}], "energy_above_that_mixture_meV_per_atom": 501}, "measured": ["Measured at 173 K: a = 4.919 Å, b = 6.215 Å, c = 13.115 Å and β = 95.21° (Close et al., Organic & biomolecular chemistry, 2016; COD 7155208). The relaxed volume is 5.0% smaller. In the measured cell, the relaxed fractional coordinates put every atom but H within 0.13 Å of its measured place, and every H within 0.25 Å. A measured place of H is often rough, above all where it was found with X-rays, which hardly see H and put it too near the atom that it is bonded to.", "Measured: volume 12.48 Å³/atom (173 K, diffraction)."], "notes_on_the_results": {"notes": ["DFT reaches this structure both by itself and after a learned potential has taken the relaxation's first steps. No distortion of lower symmetry was looked for, except any that an order of spins or orbitals brings, so the crystal may be unstable against one.", "Its volume ends 5% smaller than in the measured structure from which it began. The calculation leaves out thermal and zero-point expansion.", "The strongest bonds, judged by their lengths, form separate C₇H₃O₃NBrF groups, and the shortest contact between those is H–O at 2.14 Å. Between atoms other than H it is O–N at 2.91 Å.", "No moments survive from a start with parallel spins.", "The band gap is indirect, from the zone-boundary point k = (0, 0, 0.5) to a point near k = (0.49, 0.37, −0.1). The least direct gap lies at a point near k = (0.5, 0.4, 0). Here k is in the reciprocal axes of the conventional cell."]}, "run_times": {"relaxation_and_ground_state": ["The learned potential PET-MAD, first guess at the structure, which DFT may not use (32 atoms): 18 s on 4 vCPUs (Intel Xeon).", "r²SCAN+rVV10 single point, 2 runs (32 atoms, 24 k-points, spin-polarised): 11 to 13 s each on 16 vCPUs (AMD EPYC).", "r²SCAN+rVV10 relaxation, 5 runs (32 atoms): from 10 s (30 k-points, 2 steps) to 27 s (24 k-points, 14 steps) on 16 vCPUs (AMD EPYC), summing to 85 s.", "r²SCAN+rVV10 single point with band energies, 2 runs (32 atoms, 30 k-points): 8 s (bands at 20 k-points) and 24 s (bands at 82 k-points) on 16 vCPUs (AMD EPYC).", "Together these used 39 vCPU-minutes."]}}